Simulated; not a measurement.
{"formula": "YFeW2O8", "space_group": "P-1", "property": "phonon spectrum", "method": {"name": "harmonic phonons by finite displacements in r²SCAN+U", "program": "The DFT code for the forces and phonopy 4.13 for the interpolation, with our own scripts for the force constants and sums", "known_error": "In our tests of r²SCAN on magnetic insulators, mostly with a U, the highest optical frequency at Γ, without any longitudinal shift, was typically 1% from the measured one and at worst 35% (17 crystals), and the entropy, which lacks the spins' part, up to 22% too low (4)."}, "notes": ["The force constants are from frozen waves at 8 distinct wavevectors, on a superlattice that is at least 10 Å across.", "The LO–TO splitting is from Born charges and ε∞ found by perturbation theory with PBEsol+U, on the crystal as relaxed in PBEsol+U, with a U of 3.5 eV on Fe and 6.2 eV on W, so the longitudinal modes and the highest frequency are less sure than the rest.", "The optical frequencies at Γ are without the shift of the longitudinal modes.", "The sums over the modes are given whether or not the crystal survives to each temperature, and leave out anharmonicity, thermal expansion and the spins' part.", "An instability between the calculated wavevectors could be missed, as could a weak one to a uniform strain.", "The Debye temperature is that of a Debye spectrum with the same mean frequency, and can lie far from the usual one, which rests on the sound waves.", "The dispersion's lines are in the reciprocal axes of the conventional cell, and run from Γ up to the wave that doubles the primitive cell. A point with * is interpolated, which is least sure for the lowest branches, and can make a real mode imaginary. At ζ = 0 the longitudinal modes have their shift for that direction.", "Wavevectors q are in the reciprocal axes of the conventional cell.", "The values leave out spin–orbit coupling.", "The remaining notes are on the crystal's structure and ground state.", "The gap in r²SCAN+U may be too narrow, but a U on Mo or W can also open a gap in a crystal that is really a metal.", "The magnetic orders were compared without spin–orbit coupling, which is strong on W, and can change which is lowest.", "r²SCAN+U can choose the wrong magnetic order, or give one to a crystal that really has none."], "caution": "The crystal's structure or ground state is in some doubt; see the notes after the results.", "values": {"has_imaginary_modes": false, "highest_frequency_cm-1": 903, "optical_frequencies_at_gamma_cm-1": [45, 69, 83, 98, 107, 113, 116, 125, 131, 134, 142, 146, 146, 166, 173, 185, 188, 201, 204, 206, 214, 220, 230, 238, 238, 253, 257, 270, 270, 276, 287, 292, 297, 299, 304, 333, 336, 346, 361, 367, 408, 415, 415, 423, 440, 449, 473, 475, 484, 509, 509, 517, 528, 541, 569, 579, 590, 595, 655, 657, 688, 693, 711, 772, 778, 792, 861, 877, 888], "highest_longitudinal_frequency_at_gamma_cm-1": 903, "frequencies_at_zone_boundary_cm-1": {"q = (0, 0, 1/2)": [32, 34, 45, 45, 85, 90, 92, 97, 104, 125, 126, 127, 129, 147, 151, 158, 171, 176, 178, 188, 191, 202, 211, 222, 222, 233, 243, 246, 250, 261, 270, 278, 282, 288, 288, 301, 302, 318, 332, 333, 349, 361, 392, 405, 415, 416, 434, 439, 450, 472, 482, 494, 500, 513, 513, 535, 542, 569, 578, 597, 600, 655, 664, 696, 709, 763, 778, 793, 797, 866, 888, 898], "q = (0, 1/2, 0)": [47, 54, 63, 79, 85, 87, 103, 104, 109, 123, 123, 132, 142, 146, 152, 156, 165, 171, 174, 178, 195, 204, 213, 222, 227, 229, 232, 243, 246, 249, 258, 275, 276, 293, 299, 311, 314, 321, 329, 347, 349, 383, 388, 397, 408, 409, 419, 448, 452, 472, 475, 488, 497, 502, 527, 532, 544, 579, 588, 622, 627, 655, 660, 694, 717, 726, 776, 786, 795, 840, 887, 893], "q = (0, 1/2, 1/2)": [60, 61, 69, 78, 83, 86, 94, 101, 114, 118, 121, 133, 144, 144, 153, 157, 164, 167, 177, 184, 188, 199, 218, 222, 226, 230, 233, 237, 242, 253, 266, 267, 286, 286, 311, 312, 314, 318, 331, 339, 353, 383, 384, 391, 409, 412, 432, 444, 452, 473, 473, 489, 494, 503, 518, 542, 559, 564, 604, 605, 627, 638, 667, 693, 713, 749, 770, 772, 805, 842, 886, 893], "q = (1/2, 1/2, 1/2)": [68, 74, 83, 94, 96, 100, 106, 108, 113, 118, 126, 132, 139, 140, 141, 152, 174, 183, 191, 196, 197, 204, 217, 220, 220, 228, 234, 245, 248, 261, 266, 273, 282, 294, 299, 307, 313, 318, 334, 342, 348, 367, 402, 403, 411, 419, 441, 449, 453, 459, 478, 482, 491, 506, 521, 532, 558, 575, 603, 614, 634, 644, 652, 696, 702, 750, 777, 793, 796, 810, 882, 884], "q = (1/2, 0, 0)": [68, 69, 77, 80, 88, 90, 99, 99, 111, 117, 126, 133, 134, 154, 156, 168, 173, 179, 182, 190, 199, 202, 206, 214, 219, 228, 236, 245, 249, 255, 261, 264, 287, 292, 298, 313, 321, 323, 332, 338, 349, 350, 387, 405, 422, 424, 437, 440, 448, 461, 471, 480, 503, 506, 528, 533, 562, 571, 604, 605, 654, 655, 682, 690, 724, 727, 779, 784, 808, 819, 874, 885], "q = (1/2, 0, 1/2)": [69, 77, 82, 83, 87, 92, 102, 105, 107, 113, 115, 126, 140, 146, 158, 167, 173, 180, 180, 189, 191, 203, 210, 214, 221, 232, 235, 246, 253, 259, 260, 276, 280, 283, 292, 309, 323, 328, 331, 335, 348, 351, 393, 412, 414, 421, 435, 441, 451, 461, 471, 480, 499, 509, 528, 532, 564, 580, 597, 613, 634, 668, 674, 698, 720, 723, 778, 786, 809, 819, 874, 885], "q = (1/2, 1/2, 0)": [72, 74, 74, 91, 92, 101, 106, 107, 115, 116, 126, 129, 136, 139, 155, 159, 169, 185, 185, 190, 203, 207, 213, 218, 224, 227, 239, 244, 250, 258, 272, 273, 279, 290, 302, 307, 319, 322, 325, 348, 357, 368, 378, 402, 417, 424, 438, 439, 460, 465, 479, 481, 490, 509, 520, 531, 561, 576, 591, 618, 634, 639, 658, 690, 721, 740, 773, 781, 801, 818, 882, 884]}, "dispersion_cm-1": {"(ζ, 0, 0)": {"ζ = 0": [0, 0, 0, 46, 70, 83, 98, 107, 113, 116, 125, 131, 134, 142, 146, 152, 170, 173, 185, 190, 202, 204, 206, 219, 220, 230, 238, 238, 253, 265, 270, 275, 282, 287, 297, 299, 304, 320, 333, 336, 348, 361, 399, 408, 415, 415, 436, 443, 457, 473, 475, 484, 509, 514, 517, 541, 562, 569, 590, 594, 650, 655, 663, 693, 711, 742, 772, 779, 792, 865, 882, 888], "ζ = 1/4*": [46, 49, 65, 80, 84, 94, 96, 103, 111, 117, 124, 128, 135, 143, 152, 153, 167, 171, 180, 189, 192, 207, 212, 216, 223, 232, 238, 241, 252, 262, 271, 272, 278, 287, 300, 307, 307, 332, 334, 340, 343, 355, 394, 404, 418, 424, 434, 441, 456, 459, 477, 488, 497, 511, 519, 540, 561, 569, 596, 603, 646, 656, 677, 692, 713, 739, 780, 784, 788, 850, 872, 889], "ζ = 1/2": [68, 69, 77, 80, 88, 90, 99, 99, 111, 117, 126, 133, 134, 154, 156, 168, 173, 179, 182, 190, 199, 202, 206, 214, 219, 228, 236, 245, 249, 255, 261, 264, 287, 292, 298, 313, 321, 323, 332, 338, 349, 350, 387, 405, 422, 424, 437, 440, 448, 461, 471, 480, 503, 506, 528, 533, 562, 571, 604, 605, 654, 655, 682, 690, 724, 727, 779, 784, 808, 819, 874, 885]}, "(0, ζ, 0)": {"ζ = 0": [0, 0, 0, 50, 70, 83, 98, 107, 113, 116, 125, 133, 136, 142, 146, 152, 173, 173, 185, 188, 204, 204, 206, 214, 220, 230, 238, 239, 253, 257, 270, 271, 279, 287, 292, 299, 302, 304, 333, 342, 361, 362, 368, 408, 415, 420, 428, 440, 455, 475, 484, 497, 509, 509, 517, 541, 541, 569, 582, 590, 627, 655, 679, 693, 711, 722, 772, 792, 792, 865, 888, 889], "ζ = 1/4*": [28, 40, 53, 70, 76, 82, 94, 111, 113, 121, 125, 131, 138, 140, 149, 155, 167, 174, 177, 189, 202, 207, 212, 215, 219, 227, 234, 243, 250, 258, 262, 275, 280, 284, 293, 299, 305, 319, 336, 348, 354, 369, 376, 402, 409, 421, 424, 442, 455, 472, 479, 495, 499, 508, 522, 537, 542, 574, 584, 603, 631, 656, 668, 695, 714, 724, 773, 788, 795, 853, 887, 892], "ζ = 1/2": [47, 54, 63, 79, 85, 87, 103, 104, 109, 123, 123, 132, 142, 146, 152, 156, 165, 171, 174, 178, 195, 204, 213, 222, 227, 229, 232, 243, 246, 249, 258, 275, 276, 293, 299, 311, 314, 321, 329, 347, 349, 383, 388, 397, 408, 409, 419, 448, 452, 472, 475, 488, 497, 502, 527, 532, 544, 579, 588, 622, 627, 655, 660, 694, 717, 726, 776, 786, 795, 840, 887, 893]}, "(0, 0, ζ)": {"ζ = 0": [0, 0, 0, 46, 69, 83, 98, 107, 116, 125, 128, 131, 134, 142, 146, 161, 169, 173, 185, 189, 202, 204, 206, 220, 224, 230, 238, 241, 253, 267, 270, 272, 278, 287, 297, 299, 304, 309, 333, 336, 348, 361, 394, 408, 415, 415, 424, 442, 458, 473, 475, 484, 509, 509, 517, 536, 541, 569, 585, 590, 602, 655, 663, 693, 711, 771, 772, 792, 797, 866, 888, 895], "ζ = 1/4*": [18, 23, 42, 48, 61, 85, 100, 104, 119, 120, 126, 128, 133, 144, 148, 160, 171, 174, 180, 190, 193, 205, 209, 221, 224, 231, 241, 243, 252, 263, 271, 274, 282, 285, 294, 300, 304, 313, 332, 335, 348, 361, 393, 407, 415, 415, 428, 441, 454, 472, 479, 487, 506, 510, 516, 535, 542, 569, 581, 594, 601, 655, 663, 695, 710, 766, 776, 792, 797, 866, 888, 897], "ζ = 1/2": [32, 34, 45, 45, 85, 90, 92, 97, 104, 125, 126, 127, 129, 147, 151, 158, 171, 176, 178, 188, 191, 202, 211, 222, 222, 233, 243, 246, 250, 261, 270, 278, 282, 288, 288, 301, 302, 318, 332, 333, 349, 361, 392, 405, 415, 416, 434, 439, 450, 472, 482, 494, 500, 513, 513, 535, 542, 569, 578, 597, 600, 655, 664, 696, 709, 763, 778, 793, 797, 866, 888, 898]}}, "density_of_states": {"bin_width_cm-1": 50, "percent_of_modes": [1, 8, 11, 9, 11, 9, 8, 3, 7, 7, 5, 4, 3, 4, 2, 4, 1, 3, 0]}, "mean_frequency_cm-1": 365, "mean_frequency_by_element_cm-1": {"Y": 187, "Fe": 169, "W": 187, "O": 456}, "debye_temperature_of_the_mean_frequency_K": 700, "widest_gap_cm-1": 0, "zero_point_energy_meV_per_atom": 67.9, "vibrational_free_energy_meV_per_atom": {"50 K": 68, "100 K": 66, "200 K": 56, "298 K": 39, "600 K": -49, "1000 K": -221}, "vibrational_entropy_J_per_K_mol_atoms": {"50 K": 1.5, "100 K": 5.4, "200 K": 13.4, "298 K": 20.2, "600 K": 35.0, "1000 K": 47.1}, "isochoric_heat_capacity_J_per_K_mol_atoms": {"50 K": 3.2, "100 K": 8.2, "200 K": 15.1, "298 K": 18.9, "600 K": 23.0, "1000 K": 24.2}, "isochoric_specific_heat_at_298_K_J_per_g_K": 0.353, "mean_on_site_force_constant_N_per_m": {"Y": 229, "Fe": 125, "W": 656, "O": 237}, "rms_displacement_along_one_axis_at_298_K_Å": {"Y": 0.074, "Fe": 0.096, "W": 0.065, "O": 0.086}, "rms_displacement_along_one_axis_at_0_K_Å": {"Y": 0.036, "Fe": 0.048, "W": 0.028, "O": 0.056}, "rms_displacement_by_axis_at_298_K_Å": {"Y": {"a": 0.078, "b": 0.076, "c": 0.066}, "Fe": {"a": 0.079, "b": 0.107, "c": 0.103}, "W": {"a": 0.062, "b": 0.065, "c": 0.066}, "O": {"a": 0.085, "b": 0.088, "c": 0.086}}}, "structure": {"cell": {"a": 5.047, "b": 5.713, "c": 10.049, "alpha": 90.96, "beta": 84.73, "gamma": 88.66}, "sites": [["Y", "2i", 0.229, 0.2067, 0.2613], ["Fe", "2i", 0.2507, 0.2018, 0.7348], ["W", "2i", 0.2456, 0.6812, 0.4898], ["W", "2i", 0.2497, 0.6807, 0.0063], ["O", "2i", 0.0237, 0.4429, 0.6217], ["O", "2i", 0.0447, 0.3905, 0.0951], ["O", "2i", 0.0811, 0.8706, 0.1331], ["O", "2i", 0.1275, 0.9134, 0.6157], ["O", "2i", 0.3998, 0.8778, 0.8884], ["O", "2i", 0.3913, 0.8725, 0.3526], ["O", "2i", 0.4548, 0.3865, 0.4036], ["O", "2i", 0.4667, 0.4089, 0.891]], "relaxed_in": "r²SCAN+U (U = 2.5 eV on Fe and 3 eV on W)", "starting_structure": "a calculated one from the Materials Project"}, "ground_state": {"method": "r²SCAN+U", "program": "dft", "energy_above_hull_meV_per_atom": 32, "magnetic_order": "antiferromagnetic"}, "notes_on_the_results": {"notes": ["The zone's boundary is listed only where a wave doubles the cell. The softest mode there has 49% of its kinetic energy on W, 21% on Y, 17% on O and 14% on Fe, and moves the atoms mostly along b.", "The spectrum has no gap wider than 6 cm⁻¹.", "The forces are those of its calculated antiferromagnetic order at 0 K.", "The remaining notes are on the crystal's structure and ground state.", "A U works against bonds between atoms of Mo or W, and favours moments in their place. In this crystal, atoms of Mo or W have moments, and their polyhedra share edges or faces. Not all such neighbours really bond. But if these do, their moments, their couplings and the gap may be false, and a form with shorter bonds may be more stable. An oxide may also seem much more stable than it is: of 36 with such moments, the U lowered the energy above the hull in 28, and by over 100 meV per atom in 11."]}, "run_times": {"this_property": ["r²SCAN+U single point, 334 runs (spin-polarised): from 63 s (48 atoms, 96 k-points) to 23 min (96 atoms, 48 k-points) on 16 vCPUs, summing to 31 h.", "PBEsol+U single point, 3 runs (48 atoms, spin-polarised): from 14 s (16 k-points) to 75 s (80 k-points) on 16 vCPUs, summing to 1.8 min.", "PBEsol+U search for the lowest filling of the orbitals (48 atoms, 8 k-points, spin-polarised, light settings): 4.3 min on 16 vCPUs (Intel Xeon).", "PBEsol+U relaxation (48 atoms, 16 k-points, spin-polarised, 13 steps): 54 s on 16 vCPUs (AMD EPYC).", "PBEsol+U single point with band energies, 2 runs (48 atoms, 80 k-points, spin-polarised): 58 s (bands at 82 k-points) and 66 s (bands at 45 k-points) on 16 vCPUs.", "PBEsol+U DFPT permittivity and Born charges with their ground state (48 atoms, 48 k-points, 64-point k-mesh for the field's response in a reduced basis, spin-polarised): 19 min on 32 vCPUs (AMD EPYC).", "phonopy, phonon spectrum and thermal properties from given force constants (24 atoms): 11 s on 4 vCPUs (AMD EPYC).", "phonopy, phonon density of states from given force constants (24 atoms): 5 s on 4 vCPUs (AMD EPYC).", "phonopy, phonon dispersion from given force constants (24 atoms): 1 s on 4 vCPUs (AMD EPYC).", "Together these used 508 vCPU-hours."]}}